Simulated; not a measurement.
{"kind": "a ferroelectric domain wall in a random alloy", "material": "Hf₀.₉₁₁Si₀.₀₈₉O₂", "phase": "the polar orthorhombic phase (Pca2₁), with its long axis a, its polar and spacer layers of oxygen stacked along b, and its polar axis c. Its non-polar parent is taken as the cubic fluorite", "condition": "on its own relaxed lattice", "wall": "180° wall on (010), with the tetragonal pattern reversed and the polar layers in register, which is locally Pbca", "domains": "B is A under the operation (a,b,−c) about a cation's site of the cubic fluorite. The tetragonal pattern is the oxygen columns' alternating shift along a.", "route": "As the wall moves, the threefold oxygens pass through the cations' plane, into the next tetrahedron along c. A layer that is half switched shears towards the monoclinic phase, and isn't counted as a form of this wall.", "method": "Plane-wave PAW DFT at 0 K, with no applied field and no zero-point energy, in the DFT code, whose builds are named with the runs below. The main method is r²SCAN+rVV10, on whose forces the structures were relaxed. The periodic cell has 168 sites and two walls, and is 35 Å long. It holds one random arrangement (number 2), with the guests spread evenly over the planes, and its lattice is the single domain's, relaxed in the host's shape. The wall's energy is the mean of four walls, from two cells in which the domains have changed places, so that the alloy's local preference for either domain cancels. One wall was then put at four places, 5.0 Å apart, which climbing elastic bands join. The learned potential PET-MAD proposed starts and steps. It relaxed 6 shaken copies of each single domain, 11 of each place of the wall and several starting paths for each band, and DFT tried the lowest. A copy of a single domain in which a row had reversed wasn't counted, though in a rich alloy one can be lower. The values in r²SCAN, PBEsol, LDA and HSE06 are single points on the main method's structures, stretched as each one's lattice of the pure host is, which tend to agree better than separate relaxations would. In a rich alloy the pure host's stretch leaves the other methods under stress. The DFT code's energies are on a shifted 2×2×1 k-mesh, at a cutoff of 540 eV (510 in HSE06). Its search for lower electronic states was on for each of those points, which were closed shells, without spin.", "numerical_checks": "One arrangement in a small cell is only a sample. Along one series of AlScN the wall's energy strayed from a smooth trend by up to about 20%. Barriers hold only for the cell that is named, since in AlN eight lone defects' effects on one changed by 100% of their mean size, on average, in a cell of twice the area.", "series": ["The 180° wall on (010), with the tetragonal pattern reversed and the polar layers in register, which is locally Pbca, moving so that the threefold oxygens pass through the cations' plane, into the next tetrahedron along c, in HfO₂ alloyed with Si, in arrangement 2, changing the share of its Hf that is replaced", "The 180° wall on (010), with the tetragonal pattern reversed and the polar layers in register, which is locally Pbca, moving so that the threefold oxygens pass through the cations' plane, into the next tetrahedron along c, in HfO₂ with about 8% of its Hf replaced, in arrangement 2, changing the guests"], "lab_check": "No measured wall energy, barrier or binding energy was found for HfO₂ or ZrO₂, so these values are unchecked. Of the first twelve 180° walls calculated in Hf₀.₅Zr₀.₅O₂, the main method's lowest is the one that is locally Pbca, which is the one that has been imaged (PMC8814215). That is a weak test, since earlier calculations agree. A preprint's line scans find more La at two of HfO₂'s walls than in the domains (arXiv:2603.15041), and our mark, set beforehand, was that La paired with a vacancy binds by over 0.05 eV at more than half of the walls. It does so at four of the six that were calculated, one of them by only 0.07 eV, and the other two give no binding, since the vacancy hops. That too is weak, as it tests only a sign, and our rule for telling a hop was settled after those runs.", "doubts": ["Some of these results are doubtful; see the notes after them."], "wall_energy_mJ_per_m2": {"r²SCAN+rVV10": 201, "r²SCAN": 222, "PBEsol": 189, "LDA": 169, "HSE06": 234}, "agreement": "The methods agree on the sign of the wall's energy, and span 28% of the largest value.", "frame": "The wall lies in the xy plane, with the domain A above it and B below, and a step moves it upwards, so that B grows. From the non-polar parent, A's cations are shifted against its anions towards +x, and B's towards −x, and at a 90° wall both towards +z as well. A row is a line of atoms along x.", "steps": [], "in_r²SCAN+rVV10": {"lattice_Å": {"a": 5.291, "b": 4.963, "c": 5.007}, "shift_between_the_domains_as_a_share_of_the_pure_host's": 1.128, "wall's_area_in_the_cell_Å2": 53.0, "pure_host's_wall_energy_mJ_per_m2": -39, "bonds_and_charges": {"about": "An ion's neighbours are the counter-ions within 1.27 times the mean of its three shortest bonds.", "in_a_single_domain": {"O": {"least_and_most_Bader_charge": [-1.53, -1.29]}, "Hf": {"ions_by_number_of_neighbours": {"6": 9, "7": 42}, "shortest_mean_longest_bond_Å": [1.953, 2.142, 2.542], "least_and_most_Bader_charge": [2.71, 2.74]}, "Si": {"ions_by_number_of_neighbours": {"5": 1, "6": 4}, "shortest_mean_longest_bond_Å": [1.698, 1.833, 2.156], "least_and_most_Bader_charge": [3.3, 3.31]}}, "within_2.9_Å_of_the_walls": {"O": {"least_and_most_Bader_charge": [-1.55, -1.31]}, "Hf": {"ions_by_number_of_neighbours": {"6": 1, "7": 13}, "shortest_mean_longest_bond_Å": [2.0, 2.146, 2.424], "least_and_most_Bader_charge": [2.7, 2.74]}, "Si": {"ions_by_number_of_neighbours": {"4": 1, "5": 1}, "shortest_mean_longest_bond_Å": [1.663, 1.747, 1.91], "least_and_most_Bader_charge": [3.27, 3.27]}}}, "about_the_shift_between_the_domains": "It's the oxygens' travel on this route, which grows as the polar distortion weakens."}, "gap_on_the_k-mesh,_which_misses_Γ,_in_a_single_domain_and_with_the_walls_eV": {"r²SCAN+rVV10": [4.68, 4.23], "HSE06": [5.79, 5.32]}, "structure_in_r²SCAN+rVV10": {"about": "The atoms within 2.9 Å of the plane where the domains were joined, in Å.", "cell": [[5.007, 5.291, 0.0], [-5.007, 5.291, 0.0], [-0.432, 0.142, 34.74]], "atoms": ["O -0.611 2.049 -2.427", "O -3.065 6.054 -2.147", "O 1.643 3.428 -2.804", "O -0.690 7.238 -2.259", "O -3.117 0.805 -2.168", "O -5.709 4.639 -2.793", "O -3.295 3.506 -2.711", "Hf 0.168 0.283 -1.205", "Hf 2.582 2.551 -1.195", "Hf 0.047 5.534 -1.212", "Hf -2.339 2.554 -1.235", "O 1.253 1.647 0.077", "O -1.155 6.656 0.097", "O 1.379 4.109 -0.241", "O 3.918 4.072 -0.231", "O 1.362 6.827 0.179", "O -1.164 1.291 0.115", "O -3.511 4.225 0.072", "O -1.077 3.948 -0.377", "Hf 0.030 2.954 1.010", "Si -2.884 4.739 1.579", "Hf -0.073 8.048 1.066", "Hf 2.554 5.187 1.040", "O 0.446 1.977 2.823", "O -2.135 5.868 2.546", "O 0.642 4.640 2.086", "O 3.083 3.365 2.073", "O 0.446 7.238 2.852", "O -1.987 0.750 2.831", "O -4.403 4.590 2.239", "O -2.043 3.384 2.060"]}, "notes_on_the_results": {"doubts": ["Band 1 has more humps than its images resolve, so a lower form or path may have been missed.", "Band 2 has more humps than its images resolve, so a lower form or path may have been missed.", "Band 3 has more humps than its images resolve, so a lower form or path may have been missed.", "Band 3 passes a form that lies at least 58 meV below both its ends (5% of its height), which the values leave out."]}, "run_times": ["r²SCAN+rVV10 relaxation of the unit cell, with starts or steps proposed by the learned potential PET-MAD, and its Berry phases (12 atoms): 73 s on 8 vCPUs (AMD EPYC).", "r²SCAN+rVV10 relaxations and elastic bands of a clean wall in the DFT code, with starts or steps proposed by the learned potential PET-MAD (84 atoms): 2,595 s on 8 vCPUs (AMD EPYC).", "r²SCAN+rVV10 single points, with a search for lower electronic states (84 atoms): 558 s on 8 vCPUs (AMD EPYC).", "r²SCAN+rVV10 relaxations of the alloy's two single domains, in the DFT code, with starts or steps proposed by the learned potential PET-MAD (168 atoms): 740 s on 16 vCPUs (AMD EPYC).", "r²SCAN+rVV10 relaxations of the alloy with the wall at one place, in the DFT code, with starts or steps proposed by the learned potential PET-MAD, 5 runs (168 atoms): 505 to 1,813 s each on 16 vCPUs (AMD EPYC 9755, Intel Xeon, Intel Xeon 6975P-C).", "r²SCAN+rVV10 elastic bands of one step of the wall, in the DFT code, with starts or steps proposed by the learned potential PET-MAD, 3 runs (168 atoms): 3,536 to 10,690 s each on 16 vCPUs (AMD EPYC 9755, Intel Xeon).", "r²SCAN+rVV10 single points, with a search for lower electronic states (168 atoms): 1,772 s on 16 vCPUs (AMD EPYC).", "r²SCAN relaxation of the unit cell, with starts or steps proposed by the learned potential PET-MAD, and its Berry phases (12 atoms): 61 s on 8 vCPUs (AMD EPYC).", "r²SCAN single points, with a search for lower electronic states (168 atoms): 1,613 s on 16 vCPUs (AMD EPYC).", "PBEsol relaxation of the unit cell, with starts or steps proposed by the learned potential PET-MAD, and its Berry phases (12 atoms): 63 s on 8 vCPUs (AMD EPYC).", "PBEsol single points, with a search for lower electronic states (168 atoms): 396 s on 16 vCPUs (AMD EPYC).", "LDA relaxation of the unit cell, with starts or steps proposed by the learned potential PET-MAD, and its Berry phases (12 atoms): 55 s on 8 vCPUs (AMD EPYC).", "LDA single points, with a search for lower electronic states (168 atoms): 617 s on 16 vCPUs (Intel Xeon).", "HSE06 relaxation of the unit cell, with starts or steps proposed by the learned potential PET-MAD (12 atoms): 63 s on 8 vCPUs (AMD EPYC).", "HSE06 single points, with a search for lower electronic states (168 atoms): 31,763 s on 16 vCPUs (Intel Xeon)."]}